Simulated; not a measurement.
{"formula": "Ca3GeS4", "space_group": "Pmm2", "property": "effective masses", "method": {"name": "r²SCAN without spin–orbit coupling or phonons, as the bare bands' conductivity masses, averaged over each edge's carriers at 300 K", "program": "The DFT code and BoltzTraP2 26.3.1", "known_error": "In our tests against HSE06 with spin–orbit coupling, r²SCAN's mean masses were 8% off for the electrons of 12 semiconductors and 13% off for the holes of nine, which were mostly too light."}, "notes": ["A carrier's mass is the harmonic mean over directions.", "The distance to the next band is the least at one k-point, among the states within 0.1 eV of the edge.", "Values are capped at 50 mₑ. A heavier mass is only rough, and the interpolation's noise can make it far too light.", "Coordinates of k are in the reciprocal axes of the conventional cell.", "The remaining notes are on the crystal's structure and ground state.", "The gap in r²SCAN is typically 20 to 30% too narrow, by our tests."], "structure": {"cell": {"a": 3.962, "b": 11.329, "c": 4.04}, "sites": [["Ca", "1a", 0, 0, 0], ["Ca", "2h", 0.5, 0.2525, 0.4954], ["Ge", "1b", 0, 0.5, 0.0275], ["S", "1c", 0.5, 0, 0.4998], ["S", "1d", 0.5, 0.5, 0.415], ["S", "2g", 0, 0.2529, 0.9978]], "relaxed_in": "r²SCAN", "starting_structure": "a calculated one from the Open Quantum Materials Database"}, "values": {"electron_mass_mₑ": 0.48, "electron_masses_by_direction_mₑ": {"along c": 0.25, "along a": 0.47, "along b": 7.8}, "electron_density_of_states_mass_mₑ": 1.0, "effective_density_of_conduction_states_at_300_K_per_cm3": 2.6e+19, "conduction_bottom_at": "zone-boundary point k = (0, 0, 0.5)", "distance_to_the_next_conduction_band_eV": 1.26, "hole_mass_mₑ": 0.6, "hole_masses_by_direction_mₑ": {"along c": 0.31, "along a": 0.58, "along b": "over 50"}, "hole_density_of_states_mass_mₑ": 1.4, "effective_density_of_valence_states_at_300_K_per_cm3": 4.2e+19, "valence_top_at": "zone-boundary point k = (0, 0.5, 0.5)", "distance_to_the_next_valence_band_eV": 1.81}, "ground_state": {"method": "r²SCAN", "program": "dft", "energy_above_hull_meV_per_atom": 61, "magnetic_order": "none"}, "notes_on_the_results": {"notes": ["Holes, whose edge lies at the zone-boundary point k = (0, 0.5, 0.5): 0.31 mₑ along c, 0.58 along a and 210 along b, with a harmonic mean of 0.60. Their density-of-states mass, with all bands and valleys, is 1.41 mₑ. At the edge's own wavevector, the next band lies 1.98 eV lower. Among the states within 0.1 eV of the edge, that vertical distance falls to about 1.81 eV."]}, "run_times": {"this_property": ["r²SCAN single point with band energies, 2 runs (8 atoms, 50 k-points): 9 s (bands at 1 k-point) and 18 s (bands at 64 k-points) on 4 vCPUs (AMD EPYC).", "r²SCAN single point with band energies, 5 runs (8 atoms, 50 k-points): from 14 s (bands at 183 k-points) to 21 s (bands at 320 k-points) on 16 vCPUs (AMD EPYC), summing to 89 s.", "BoltzTraP2, band interpolation and Boltzmann transport (8 atoms, 2 bands, 735 irreducible k-points): 23 s on 4 vCPUs (Intel Xeon).", "Together these used 27 vCPU-minutes."]}}